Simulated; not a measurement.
{"formula": "LaScAs", "space_group": "P4/nmm", "property": "magnetic ground state among collinear orders", "method": {"name": "r²SCAN+rVV10", "program": "dft", "known_error": "On metals with no moment on V to Ni or in an f shell in our tests, it told rightly whether a magnet has a net moment or is an antiferromagnet in 4 of 7, gave moments to 7 of 18 that have no magnetic order, and made weak magnets' moments several times too large. Its competing phases and elements may have used any of our builds. Put on one zero, their energies agreed within 0.13 meV per atom in nine of ten, but about one magnetic run in fifty ended in another state."}, "notes": ["The moments are spins alone, and a site's is that within a sphere whose radius is about 0.4 of its atom's shortest bond.", "The polarisation is averaged over about 0.1 eV.", "r²SCAN+rVV10 can give a metal moments that are too large, or that the real one lacks, and can choose the wrong order."], "caution": "Some of these results are doubtful; see the notes after them.", "structure": {"origin_choice": 2, "cell": {"a": 4.216, "c": 8.372}, "sites": [["La", "2c", 0.25, 0.25, 0.354], ["Sc", "2a", 0.75, 0.25, 0], ["As", "2c", 0.25, 0.25, 0.7671]], "relaxed_in": "r²SCAN+rVV10", "starting_structure": "a calculated one from the Alexandria database"}, "values": {"magnetic_order": "ferromagnetic", "kind_of_order_is_decided_in_this_method": false, "net_moment_μB_per_formula_unit": 0.95, "magnetisation_T": 0.15, "site_moments_μB": {"La": 0.23, "Sc": 0.22}, "spin_polarisation_at_fermi_level_percent": 55, "list_of_orders": [{"order": "parallel spins", "energy_meV_per_magnetic_atom": 0}, {"order": "La opposed to Sc (spins opposed in none of the Sc–Sc pairs at 2.98 Å, all of the La–Sc pairs at 3.64 Å and none of the La–La pairs at 6.63 Å)", "energy_meV_per_magnetic_atom": 6.9}, {"order": "spins opposed in all of the La–La pairs at 6.63 Å (no moment on Sc)", "energy_meV_per_magnetic_atom": 9.7}]}, "ground_state": {"method": "r²SCAN+rVV10", "program": "dft", "energy_above_hull_meV_per_atom": 33}, "notes_on_the_results": {"notes": ["By their coarse meshes of k-points, the list's energies can be several meV off.", "The magnetic order is undecided, since a rougher run with opposed spins, which are slight within the atomic spheres, ended near or below parallel spins and wasn't followed up. The values are for the lowest of the other states.", "No state is clearly lower than this one, of those found from 14 collinear starts. The list's distances and energies, per La or Sc atom, are from rougher runs with fewer k-points, on the structure relaxed from parallel spins. With the full k-points, and relaxed only where that promised a gain, the best other state lies 7.2 meV per La or Sc atom higher. The list leaves out further states, from +13.0 up. One rougher run, whose opposed spins are slight within the atomic spheres, ended 0.7 meV per La or Sc atom above parallel spins, and isn't counted among the other states. So parallel spins may lead by less or not at all."]}}